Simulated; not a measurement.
{"what": "The passage of one Ti atom through monolayer 1H-WSe₂ with a vacancy of one W and all its six Se neighbours.", "series": ["Metals through monolayer 1H-WSe₂ with a vacancy of one W and all its six Se neighbours (the metal changes)", "Ti through openings in monolayer 1H-WSe₂ (the opening changes)"], "method": "Plane-wave PAW DFT in our DFT code, with a smooth cutoff about 450 eV, Gaussian smearing of 0.01 eV, a dipole correction and a search for lower electronic states at each minimum and top. Structures, and every value that names no other method, are from r²SCAN+rVV10 on Γ alone, at its own lattice constant. The values of HSE06+rVV10, rev-vdW-DF2, RPBE are single points at those structures, and not their own minima or saddles. HSE06's rVV10 has our DFT code's own fitted damping. RPBE has no dispersion. Each value under energies includes the change that r²SCAN+rVV10 gave on a Γ-centred 3×3 k-mesh. The periodic cell is neutral, with one guest, and the sheet free-standing, with no substrate, metal film or field. Energies are static, with no zero-point or thermal terms, and with collinear spin and no spin–orbit coupling.", "search": "The learned potential PET-MAD-S 1.6 proposed the structures: it dropped the atom on up to ten spots of each face (or of one, where they're alike) and put it at 16 random places in the sheet, all within 3.9 Å of the defect's middle. The minima and tops given here were then relaxed in r²SCAN+rVV10, with every atom free and the cell fixed, the tops by a climbing elastic band. The atom was also dropped into the widest channel, and straight over the potential's best landing, in r²SCAN+rVV10 itself. The path is the lowest over all those hops, which may be joined through copies by symmetry. Hops that looked far lower than the highest weren't climbed. No path was tried on which the atom stays behind in place of one of the sheet's, so a lower route may exist. The landings and the path were chosen on the coarser k-mesh. In choosing the deepest minimum, three more within 0.15 eV of the lowest were also compared on the finer one.", "lab_check": "The barriers are unchecked, as we found no measured one for a metal's passage through a known opening. Against related measurements, mostly on supported sheets or bulk crystals, r²SCAN+rVV10 missed two of our marks. Taking a top under the free atom's energy plus 0.3 eV as passable, it gave 4 of 5 reported outcomes (3 of them inferred with DFT's help), but not the only one that was blocked, Au at bilayer silica. For K on graphene it gave a binding 46% (0.46 eV) stronger, and a height just over 7% lower, than those on graphite, against marks of 25% and 7%. It met our marks on 6 bond lengths in graphene's holes (1.2% off on average; 4 are EXAFS fits of N-doped carbon powders) and on adatoms' sites and magnetism (5 of 6 right, but not Co's site).", "known_errors": "The search can miss a lower path or minimum. A second one, with other random starts and twice the effort, moved 5 of 58 random cases' barriers by over 0.1 eV: one down by 0.4 eV (53%), and four up by 8 to 14%. Another learned potential led DFT to a barrier over 0.1 eV lower in 2 of 27 (by 4 to 5%), and to such a deeper minimum in 1 of 28 (by 7% of its binding). Cells about twice as large moved 10 barriers by 0.05 eV on average (1.5% of their mean, but 45% of the smallest), and their binding energies by up to 7%, though the cases that depend most on the k-mesh weren't among them. In 4 cases VASP, on the same structures, differed by up to 0.02 eV in the barrier (at most 8%) and up to 0.13 eV in the binding energy (29% of that one).", "definitions": "A minimum counts if the guest has pulled none of the sheet's atoms from its place and lies within 4.7 Å of the defect's axis, or else only where no other was found. A landing is the lowest such one that an atom dropped from that side relaxed into, which can lie within the sheet, or at which the proposed paths stopped at over 2.2 Å from the middle on that side, if the way from there has the same top. A barrier is the path's top over that landing, so it leaves out the energy to get away again afterwards. The binding energy is the free atom's and the empty sheet's, less that of the deepest minimum that counts, which needn't lie on the path. A height is over the sheet's middle plane, as that lies about the atom. The solid metal is hcp Ti.", "doubts": ["Some of these results are doubtful; see the notes after them."], "empty_sheet": {"cell": "W26Se48", "unstrained_lattice_constant_A": 3.299, "faces_are_alike": true, "widest_straight_channel_radius_to_the_nuclei_A": 3.27, "cell_moment_muB": {"r²SCAN+rVV10": 0.0, "HSE06+rVV10": 0.0, "rev-vdW-DF2": 0.0, "RPBE": 0.0}, "highest_filled_and_lowest_empty_level_from_the_upper_vacuum_eV": {"r²SCAN+rVV10": [-5.24, -4.92], "HSE06+rVV10": [-5.53, -4.79]}, "about": "This is the lowest form that was found from starts near the plain cut. One whose atoms have hopped to other sites could be lower.", "largest_move_as_the_opening_relaxed_A": 0.46}, "free_atom_moment_muB": {"r²SCAN+rVV10": 4.0, "HSE06+rVV10": 2.0, "rev-vdW-DF2": 3.47, "RPBE": 3.67}, "outcome": "A negative barrier means that those single points put the top's structure under the landing's, so that they show no barrier at that structure. In r²SCAN+rVV10 the opening holds the atom 4.7 eV more tightly than the perfect sheet does, not counting the sheet's own gain, so getting away costs more than passing.", "energies": {"barrier_from_above_eV": {"r²SCAN+rVV10": 0.11, "HSE06+rVV10": -0.23, "rev-vdW-DF2": 0.1, "RPBE": 0.19}, "top_over_the_free_atom_eV": {"r²SCAN+rVV10": -6.58, "HSE06+rVV10": -6.33, "rev-vdW-DF2": -7.05, "RPBE": -6.56}, "top_over_the_solid_metal_eV": {"r²SCAN+rVV10": -1.7}, "deepest_minimum_over_an_adatom_on_the_perfect_sheet_eV": {"r²SCAN+rVV10": -5.14, "HSE06+rVV10": -4.74, "rev-vdW-DF2": -5.39, "RPBE": -5.57}, "top_over_an_adatom_on_the_perfect_sheet_eV": {"r²SCAN+rVV10": -5.03, "HSE06+rVV10": -4.97, "rev-vdW-DF2": -5.3, "RPBE": -5.38}}, "landing_from_above": {"height_A": 0.51, "nearest_neighbours_A": {"Se": [2.5], "W": [2.93, 2.93, 3.1, 3.1, 3.11, 3.11]}, "guest_hirshfeld_moment_muB": 0.07, "guest_bader_charge_e": 1.36, "sheet_bonds_opened": ["Se–W from 2.66 to 4.18 Å"], "largest_move_of_a_sheet_atom_A": 1.38, "cell_moment_muB": {"r²SCAN+rVV10": 2.0, "HSE06+rVV10": 2.0, "rev-vdW-DF2": 2.0, "RPBE": 2.0}, "highest_filled_and_lowest_empty_level_from_the_upper_vacuum_eV": {"r²SCAN+rVV10": [-5.34, -5.13], "HSE06+rVV10": [-5.57, -5.14]}}, "top_of_the_path": {"height_A": 0.15, "nearest_neighbours_A": {"W": [2.99, 3.0, 3.05, 3.09, 3.1, 3.13]}, "guest_hirshfeld_moment_muB": 0.96, "guest_bader_charge_e": 1.24, "largest_move_of_a_sheet_atom_A": 0.31, "cell_moment_muB": {"r²SCAN+rVV10": 2.0, "HSE06+rVV10": 0.0, "rev-vdW-DF2": 2.0, "RPBE": 2.0}, "highest_filled_and_lowest_empty_level_from_the_upper_vacuum_eV": {"r²SCAN+rVV10": [-5.35, -5.23], "HSE06+rVV10": [-5.54, -5.02]}, "energy_of_bending_the_sheet_alone_eV": 1.01}, "path": {"about": "From above to below, in r²SCAN+rVV10, without the finer mesh. Energies count from the landing from above, and the images' include the smearing's entropy.", "steps": [{"minimum_eV": 0.0, "height_A": 0.51, "nearest_neighbours_A": {"Se": [2.5], "W": [2.93, 2.93, 3.1, 3.1, 3.11, 3.11]}}, {"hop": "climbed", "top_eV": 0.2, "images_height_A": [0.51, 0.62, 0.15, -0.62, -0.51], "images_eV": [0.0, 0.2, 0.2, 0.2, 0.0], "images_cell_moment_muB": [2.0, 2.0, 2.0, 2.0, 2.0]}, {"minimum_eV": 0.0, "height_A": -0.51, "nearest_neighbours_A": {"Se": [2.5], "W": [2.93, 2.93, 3.1, 3.1, 3.11, 3.11]}}], "crosses_this_far_from_the_axis_A": 0.0, "higher_paths_tops_eV": [0.24]}, "structures": {"about": "Cartesian positions in Å, from r²SCAN+rVV10, of the guest and of 24 of the sheet's atoms about its way.", "cell": [[14.846, 8.572, 0.0], [-14.846, 8.572, 0.0], [0.0, 0.0, 17.0]], "empty": ["W 3.24 -0.38 0.00", "Se 4.90 -1.01 1.70", "Se 4.90 -1.01 -1.70", "Se -2.94 1.70 1.58", "Se -2.94 1.70 -1.58", "W -1.34 2.98 0.00", "Se -1.60 4.74 1.70", "Se -1.60 4.74 -1.70", "W 1.35 2.98 0.00", "Se 2.91 1.67 1.58", "Se 2.91 1.67 -1.58", "Se 1.60 4.74 1.71", "Se 1.60 4.74 -1.71", "W -1.91 -2.66 0.00", "Se 0.01 -3.35 1.58", "Se 0.01 -3.35 -1.58", "W 1.95 -2.62 0.00", "Se 3.32 -3.74 1.70", "Se 3.32 -3.74 -1.70", "Se -3.31 -3.75 1.71", "Se -3.31 -3.75 -1.71", "Se -4.90 -0.99 1.70", "Se -4.90 -0.99 -1.70", "W -3.25 -0.33 0.00"], "landing_from_above": ["Ti -0.02 0.01 0.55", "W 3.03 -0.18 -0.04", "Se 4.79 -0.92 1.62", "Se 4.80 -0.92 -1.68", "Se -1.80 1.04 1.99", "Se -2.96 1.71 -1.53", "W -1.24 2.63 0.04", "Se -1.64 4.55 1.65", "Se -1.61 4.59 -1.62", "W 1.34 2.73 -0.04", "Se 2.90 1.68 1.66", "Se 3.00 1.75 -1.68", "Se 1.58 4.62 1.63", "Se 1.57 4.66 -1.67", "W -1.70 -2.52 -0.04", "Se -0.01 -3.35 1.66", "Se -0.01 -3.47 -1.68", "W 1.67 -2.53 -0.04", "Se 3.19 -3.68 1.62", "Se 3.20 -3.70 -1.68", "Se -3.21 -3.68 1.63", "Se -3.25 -3.69 -1.67", "Se -4.76 -0.85 1.65", "Se -4.78 -0.90 -1.62", "W -2.90 -0.25 0.04"], "top_of_the_path": ["Ti 0.04 -0.01 0.15", "W 3.02 -0.16 0.01", "Se 4.80 -0.92 1.66", "Se 4.79 -0.92 -1.64", "Se -2.92 1.68 1.64", "Se -2.97 1.71 -1.66", "W -1.35 2.76 -0.03", "Se -1.59 4.64 1.64", "Se -1.59 4.65 -1.67", "W 1.37 2.73 0.01", "Se 3.00 1.74 1.67", "Se 3.00 1.74 -1.65", "Se 1.61 4.64 1.66", "Se 1.61 4.63 -1.65", "W -1.70 -2.56 0.00", "Se -0.01 -3.44 1.66", "Se -0.01 -3.46 -1.65", "W 1.66 -2.53 0.00", "Se 3.20 -3.69 1.65", "Se 3.20 -3.69 -1.65", "Se -3.22 -3.71 1.65", "Se -3.21 -3.71 -1.66", "Se -4.82 -0.94 1.64", "Se -4.83 -0.95 -1.67", "W -3.08 -0.21 -0.03"]}, "notes_on_the_results": {"doubts": ["The finer k-mesh moved r²SCAN+rVV10's barrier from 0.20 to 0.11 eV, so it probably depends on the cell's size too."]}, "run_times": ["relaxation with r²SCAN+rVV10 in our DFT code (3 atoms): 8 s on 8 vCPUs (AMD EPYC).", "starting structures, relaxed by the learned potential PET-MAD-S 1.6 (74 atoms): 56 s on 4 vCPUs (AMD EPYC).", "r²SCAN+rVV10 relaxations in our DFT code, with searches for lower electronic states, 25 runs (74 to 75 atoms): 513 to 2,252 s each on 16 vCPUs (AMD EPYC, Intel Xeon).", "a search for resting places and paths, by the learned potential PET-MAD-S 1.6 (75 atoms): 271 s on 8 vCPUs (AMD EPYC).", "r²SCAN+rVV10 climbing elastic band in our DFT code, with a search for lower electronic states at its top, 2 runs (75 atoms): 3,193 to 3,704 s each on 16 vCPUs (AMD EPYC, Intel Xeon).", "single points in our DFT code, with searches for lower electronic states, by r²SCAN+rVV10, rev-vdW-DF2, RPBE, 7 runs (1 to 75 atoms): 459 to 1,567 s each on 16 vCPUs (AMD EPYC, Intel Xeon).", "HSE06+rVV10 single point in our DFT code, started from r²SCAN+rVV10's, with searches for lower electronic states, 3 runs (74 to 75 atoms): 52 to 120 s each on one H200.", "single points in our DFT code, with searches for lower electronic states, by r²SCAN+rVV10 (74 atoms): 2,105 s on 16 vCPUs (Intel Xeon).", "HSE06+rVV10 single point in our DFT code, started from r²SCAN+rVV10's, with searches for lower electronic states (1 atoms): 15 s on one H100.", "r²SCAN+rVV10 single points of the free atom in our DFT code, from 2 starts of its spin, with searches for lower electronic states (1 atoms): 104 s on 8 vCPUs (AMD EPYC).", "rev-vdW-DF2 single points of the free atom in our DFT code, from 2 starts of its spin, with searches for lower electronic states (1 atoms): 72 s on 8 vCPUs (AMD EPYC).", "RPBE single points of the free atom in our DFT code, from 2 starts of its spin, with searches for lower electronic states (1 atoms): 42 s on 8 vCPUs (AMD EPYC).", "HSE06+rVV10 single points of the free atom in our DFT code, from 2 starts of its spin, with searches for lower electronic states (1 atoms): 213 s on 8 vCPUs (AMD EPYC).", "r²SCAN+rVV10 relaxation of the solid metal in our DFT code (2 atoms): 10 s on 8 vCPUs (AMD EPYC)."]}